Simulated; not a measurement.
{"formula": "NaZnCo2F8", "space_group": "Cmmm", "property": "band gap", "method": {"name": "HSE06, without phonons or spin–orbit coupling", "program": "dft", "known_error": "In our tests on 44 magnetic insulators of 3d metals, HSE06 missed the measured gap, mostly an edge of absorption, by 0.7 eV on average, and was usually too wide."}, "notes": ["Whether the gap is direct is judged in the zone of the magnetic cell, which is twice as large as the crystal's primitive cell and folds its bands.", "HSE06 can hold up moments and open a false gap in a compound that is really a metal, as many with one d electron or a mixed valence are.", "The remaining notes are on the crystal's structure and ground state.", "r²SCAN+U can choose the wrong magnetic order, or give one to a crystal that really has none."], "values": {"band_gap_eV": 0.57, "gap_type": "direct", "least_direct_gap_eV": 0.57, "sizes_of_the_largest_moments_within_atomic_spheres_μB": {"Co": 2.94, "F": 0.13}}, "structure": {"cell": {"a": 6.595, "b": 6.8, "c": 6.331}, "sites": [["Na", "2a", 0, 0, 0], ["Zn", "2d", 0, 0, 0.5], ["Co", "4l", 0, 0.5, 0.2504], ["F", "4i", 0, 0.323, 0], ["F", "4j", 0, 0.3079, 0.5], ["F", "8o", 0.2101, 0, 0.2708]], "relaxed_in": "r²SCAN+U (U = 2.3 eV on Co)", "starting_structure": "a calculated one from the Alexandria database"}, "ground_state": {"method": "r²SCAN+U", "program": "dft", "energy_above_hull_meV_per_atom": 29, "band_gap_eV": 0.11, "magnetic_order": "antiferromagnetic"}, "run_times": {"this_property": ["HSE06 single point with band energies, 3 runs (24 atoms, 36 k-points, spin-polarised): from 61 s to 82 s (both of those: bands at 7 k-points) on 16 vCPUs (Intel Xeon), summing to 3.5 min.", "PBEsol+U single point, 2 runs (24 atoms, 3×3×3 k-mesh, spin-polarised): 11 to 19 s each on 4 vCPUs (Intel Xeon).", "PBEsol+U search for the lowest filling of the orbitals (24 atoms, 3×3×3 k-mesh, spin-polarised, light settings): 89 s on 4 vCPUs (Intel Xeon).", "Together these used 64 vCPU-minutes."]}}